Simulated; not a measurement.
{"formula": "ErNiGa", "space_group": "Pnma", "property": "phonon-limited electrical resistivity", "method": {"name": "Harmonic phonons and their coupling to the electrons by linear response in r²SCAN, without spin–orbit coupling, and then the Boltzmann equation, whose result our own script scales to the converged plasma energy", "program": "our DFT code", "known_error": "In our tests it gave 0.35 to 1.6 times the measured resistivities of 37 compounds, and typically 0.85 times, but no crystal in those tests has 4f moments."}, "notes": ["The mesh of phonons stands for a supercell 11 Å wide. The electrons' smearing of 0.4 eV, with which the phonons were calculated, can hide a weak charge-density wave. For the sums over the Fermi surface, the phonons and their coupling were interpolated onto a much denser mesh.", "The resistivity that is given without an axis is the inverse of the conductivity's mean over directions, the mean free path is a mean too, and the plasma energy a root mean square.", "The mean free path isn't scaled to the converged plasma energy, and its convergence with the mesh for the Fermi surface wasn't checked. With an eighth of the points on the mesh for the Fermi surface, the resistivity comes out within 1%, and the wire's differs by under 1%. The full mesh's density of states is within 3% of the converged one. The phonons' own mesh wasn't refined. At q = (0, 0, 0.5), q = (0, 0.5, 0.5), q = (0.5, 0, 0.5) and q = (0.5, 0.5, 0.5) in the reciprocal axes of the cell that is given, where a distortion would double the primitive cell, the phonons are merely interpolated, so an instability there could be missed.", "The 4f moments of Er, which would scatter the carriers too, are left out.", "In our tests on 20 superconductors, λ in r²SCAN was typically 1.5 times the value inferred from experiment.", "The remaining notes are on the crystal's structure and ground state.", "Er is calculated as trivalent, with its 4f electrons held in the core, so their moment and levels are left out. Its PAW file is pslibrary's, regenerated with an added f projector that was set by agreement with VASP."], "caution": "The crystal's structure or ground state is in some doubt; see the notes after the results.", "values": {"resistivity_300K_microohm_cm": 44, "resistivity_by_axis_300K_microohm_cm": {"a": 40, "b": 34, "c": 69}, "resistivity_rise_300K_percent_per_K": 0.35, "resistivity_77K_microohm_cm": 8.5, "resistivity_of_8nm_wire_along_best_of_three_axes_300K_microohm_cm": 46, "current_weighted_mean_free_path_300K_nm": 4.0, "drude_lifetime_300K_fs": 8.4, "electronic_thermal_conductivity_by_wiedemann_franz_300K_W_per_m_K": 17, "plasma_energy_eV": 3.7, "plasma_energy_by_axis_eV": {"a": 3.7, "b": 4.2, "c": 2.9}, "root_mean_square_fermi_speed_1e6_m_per_s": 0.41, "states_of_both_spins_at_fermi_level_per_eV_per_atom": 0.53, "electron_phonon_coupling_lambda": 0.5, "transport_electron_phonon_coupling": 0.49, "phonon_energy_below_which_half_of_the_transport_coupling_lies_meV": 11, "phonon_energy_below_which_half_of_the_resistivity_at_77K_lies_meV": 9.4}, "structure": {"cell": {"a": 6.76, "b": 4.243, "c": 7.203}, "sites": [["Er", "4c", 0.0175, 0.25, 0.1967], ["Ni", "4c", 0.2915, 0.25, 0.9066], ["Ga", "4c", 0.1779, 0.25, 0.5788]], "relaxed_in": "r²SCAN", "starting_structure": "a calculated one from the Materials Project"}, "ground_state": {"method": "r²SCAN", "program": "our DFT code", "energy_above_hull_meV_per_atom": 0, "magnetic_order_without_4f_moments": "none"}, "notes_on_the_results": {"notes": ["In μΩ cm, the resistivity is 1207 times the transport coupling, λ_tr, over the square of the plasma energy in eV, times 0.98 for how fully 300 K excites the phonons, and times 1.01 for the rest: the current favours the states that scatter least, and the bands change within kT of the Fermi level. The rise with temperature and the value at 77 K are by Ziman's formula, which at 77 K lay 10 to 80% above the full Boltzmann equation in our tests.", "The wire is a square one along b, the best of three directions at right angles, whose walls scatter every electron diffusely. Wires in other directions may differ: in our two tests on cubic metals, they gave up to 7% more in NiAl, and about twice as much in ReO₃.", "The remaining notes are on the crystal's structure and ground state.", "Learned potentials relaxed some other structures of this formula and put them higher, and DFT didn't calculate them, so one may still be lower."]}, "run_times": {"this_property": ["Our DFT code, r²SCAN single point (12 atoms, 48 k-points): 14 s on 4 vCPUs (Intel Xeon).", "Our DFT code, r²SCAN single point (12 atoms, 450 k-points): 12 s on 16 vCPUs (AMD EPYC).", "Our DFT code, r²SCAN relaxation (12 atoms, 180 k-points, 3 steps): 9 s on 16 vCPUs (AMD EPYC).", "Our DFT code, r²SCAN DFPT electron–phonon coupling with its ground state, Boltzmann resistivity and Eliashberg equations (12 atoms, 216 k-points, 8-point q-mesh, 4,096-point fine k- and q-mesh): 71 min on 60 vCPUs (AMD EPYC).", "Together these used 71 vCPU-hours."]}}